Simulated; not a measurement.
{"film": "amorphous In–Ga oxide (In:Ga = 1:1)", "defect": "an oxygen vacancy", "method": "Plane-wave PAW DFT in VASP 6.6.1, with the potentials In_d, Ga_d_GW, Zn, O and H, at 450 eV, in a periodic amorphous cell of about 72 metal atoms, made self-consistent at the one k-point (¼, ¼, ¼). Each run begins with a rough one in PBEsol, which in a charged cell gives a BRMIX warning, as it starts from neutral atoms. Every run is a single point at a structure that r²SCAN relaxed in our DFT code, in a cell that a learned potential had quenched. A defect's structure is a minimum from a search about one site. It needn't be the lowest there, nor its charge the stable one. The cell has one defect for about 100 O, and a uniform background cancels any charge. Its O are matched to the perfect film's by the least movement, which also names any vacant site, and a distance from the defect is from the nearest of that site and its H. r²SCAN and LAK are meta-GGAs, and HSE06 is a screened hybrid. A quadrupole coupling, as NMR sees it, is C_Q = eQV_zz/h, where V_zz is the largest principal value in size of the electric field gradient at the nucleus, with the atoms at rest and no spin. η is that tensor's asymmetry, from 0 to 1, and near 1 the sign of C_Q means little. Q is 2.85783 for ²H, −25.58 for ¹⁷O, 772 for ¹¹⁵In, 107 for ⁷¹Ga and 122 for ⁶⁷Zn, in mb (Pyykkö, Mol. Phys. 116, 1328, 2018), the last good to 8%. The cores are frozen, so their polarisation is left out. The atoms described are any H, any hydroxyl's O, the nearest metal to any H on metal and, where electrons are trapped, the nearby metal or pair of metals whose spheres gain most s electrons in r²SCAN. Beside an H, those must also match the metals that hold the electrons in our DFT code. If that leaves no O or no metal, the most changed one is added, which is that within 4 Å whose 1s level the defect moves most, up or down. In, Ga and Zn count as bonded to O within 2.65, 2.35 and 2.5 Å, and to H within 2.45, 2.2 and 2.25, and H to O within 1.3.", "film's_making": "The film is modelled by 8 cubic, periodic and stoichiometric cells of 180 atoms, with no surface and no hydrogen of their own. A learned potential cooled each from a melt, at 10 K/ps from 1,900 to 700 K, at no pressure. r²SCAN relaxed the cells to zero pressure, though a cube keeps a shear stress of about 1 GPa, and aged them: it put a vacancy (neutral, and +2) or a proton at each O, or a hydride beside each metal atom, relaxed, undid that and relaxed again, and kept any form that was over 0.04 eV lower with no O–O or metal–metal bond. A wider search can still find lower ones. A sputtered or ALD film isn't made so, and its structure may differ.", "known_errors": "Against PySCF's r²SCAN with all electrons in 11 small molecules, the gradients at In, Ga and Zn were on average 10 to 12% too small with the usual potentials, and 2 to 4% with semicore ones, which free the next s and p shells. With either they were about 4% too small at O, and 3% too large at H. In four cells of amorphous InGaZnO₄, semicore potentials raised In's by 10%, Ga's by 9% and Zn's by 4%. No value here is corrected for that. In five defects' cells with the usual potentials, a cutoff of 600 eV or four k-points moved an element's in r²SCAN by under 1% on average. No larger cell was tried, and no second code has repeated a film.", "lab_check": "Against seven measured couplings of Zn, Ga and O in crystalline oxides and hydroxides, r²SCAN's median miss was 20%, which misses our bar of 15%, LAK's 20% and HSE06's 18%. r²SCAN's were 20 to 26% too small at three Ga, 43% at the one Zn, and up to 17% too large at three O. With semicore potentials, which we tried afterwards, its median miss was 18%. We found none at In or H, or in a film.", "series": "Quadrupole couplings: oxygen vacancies in amorphous In–Ga oxide (In:Ga = 1:1)", "cell": {"name": "cell 6, site 122", "atoms_with_no_defect": "In36 Ga36 O108", "side_Å": 13.23, "film's_density_g/cm³": 6.02}, "charge": "0", "metals_about_the_vacant_site_in_the_perfect_film": "In3Ga", "atoms_within_4_Å_of_the_defect_or_described_below,_by_their_numbers_in_this_cell,_xyz_in_Å": "the vacant site: 0.00 0.00 0.00; In 0: 0.85 -0.02 -1.52; In 3: -1.75 0.43 0.83; O 103: 2.04 -0.60 0.73; In 30: 0.47 -2.12 0.93; Ga 49: 1.49 0.95 1.63; O 99: -0.27 1.40 2.10; O 177: -1.51 -1.72 1.72; O 101: -2.87 -0.92 -0.36; O 87: -2.42 1.82 -0.84; O 148: 2.17 2.27 0.55; O 132: 1.28 -2.17 -1.96; O 174: -0.61 -0.76 -3.11; O 110: 0.15 1.70 -2.89; Ga 60: -1.10 2.69 -1.82; O 133: 0.68 -1.59 3.04; O 85: 2.98 0.64 -1.81; O 86: -0.11 3.86 -0.84; Ga 39: -3.09 -2.37 0.88", "about_this_form": ["In r²SCAN this form's highest filled level lies 0.3 to 0.7 eV under the conduction edge. ", "In 30 gains under 0.2 e of Bader charge in our DFT code's r²SCAN, or a tenth of the two trapped electrons, so it isn't counted as sharing them."], "nuclei": [{"nucleus": "¹⁷O of atom 103", "is": "the most changed O within 4 Å", "neighbours_(and_how_many_O_each_metal_has)": "Ga at 1.88 Å (4 O), Ga at 1.98 Å (5 O), In at 2.20 Å (5 O), In at 2.61 Å (5 O)", "from_the_defect_Å": 2.25, "in_the_perfect_film": "Ga at 1.87 Å (5 O), Ga at 1.91 Å (5 O), In at 2.25 Å (6 O)", "moved_from_there_Å": 0.21, "in_the_perfect_film_in_r²SCAN": {"C_Q_MHz": 3.38, "η": 0.92}, "C_Q_MHz": {"r²SCAN": 3.99, "LAK": 3.85, "HSE06": 4.09}, "η": {"r²SCAN": 0.52, "LAK": 0.56, "HSE06": 0.5}}, {"nucleus": "¹¹⁵In of atom 0", "is": "a metal with a share of the trapped electrons", "neighbours": "O at 2.24, 2.25, 2.29, 2.31 and 2.61 Å; nearest metal Ga at 3.15 Å", "from_the_defect_Å": 1.74, "in_the_perfect_film": "O at 2.08, 2.11, 2.18, 2.19 and 2.22 Å; nearest metal Ga at 3.11 Å", "moved_from_there_Å": 0.34, "s_electrons_gained_in_r²SCAN": 0.14, "in_the_perfect_film_in_r²SCAN": {"C_Q_MHz": -114, "η": 0.15}, "C_Q_MHz": {"r²SCAN": -46, "LAK": -65, "HSE06": -59}, "η": {"r²SCAN": 0.6, "LAK": 0.4, "HSE06": 0.57}}, {"nucleus": "¹¹⁵In of atom 30", "is": "a metal that gains s electrons but holds little of the trapped ones", "neighbours": "O at 2.12, 2.14, 2.16, 2.18 and 2.20 Å; nearest metal Ga at 3.04 Å", "from_the_defect_Å": 2.37, "in_the_perfect_film": "O at 2.15, 2.16, 2.22, 2.23, 2.25 and 2.26 Å; nearest metal Ga at 3.05 Å", "moved_from_there_Å": 0.16, "s_electrons_gained_in_r²SCAN": 0.04, "in_the_perfect_film_in_r²SCAN": {"C_Q_MHz": 210, "η": 0.2}, "C_Q_MHz": {"r²SCAN": 268, "LAK": 261, "HSE06": 278}, "η": {"r²SCAN": 0.2, "LAK": 0.21, "HSE06": 0.2}}], "other_atoms_within_4_Å": {"columns": "the atom (and its neighbours), its distance from the defect in Å, C_Q in MHz in the perfect film in r²SCAN, the same here in r²SCAN, LAK and HSE06, and η here in r²SCAN", "rows": ["In 3 (5 O, was 6 O) 1.98 267 -173 -168 -182 0.63", "Ga 49 (4 O, was 5 O) 2.40 -11.5 12.0 12.0 12.2 0.39", "O 99 (InGa2) 2.54 5.27 6.32 5.87 6.53 0.51", "O 177 (In2Ga2) 2.86 -2.11 -2.12 -2.01 -2.20 0.86", "O 101 (In2Ga) 3.04 4.79 4.73 4.36 4.94 0.56", "O 87 (In3Ga) 3.14 -3.84 -3.42 -3.29 -3.57 0.91", "O 148 (InGa2) 3.19 5.08 5.22 4.85 5.48 0.43", "O 132 (In2Ga) 3.19 3.29 4.10 3.69 4.41 0.35", "O 174 (InGa2) 3.26 4.02 3.60 3.24 3.77 0.85", "O 110 (In2Ga2) 3.36 1.86 -2.11 -2.03 -2.12 0.82", "Ga 60 (4 O) 3.43 19.0 17.3 17.5 17.8 0.26", "O 133 (InGa2) 3.50 4.79 4.99 4.65 5.21 0.83", "O 85 (In2Ga) 3.55 6.01 5.95 5.50 6.23 0.12", "O 86 (InGa2) 3.96 -3.96 -3.99 -3.71 -4.20 0.90", "Ga 39 (5 O) 3.99 -15.7 -15.9 -16.0 -16.4 0.43"]}, "run_times": ["r²SCAN ground state, with core levels and field gradients, in VASP, 2 runs (179 to 180 atoms): 530 to 664 s each on 16 vCPUs (AMD EPYC).", "LAK ground state, with core levels and field gradients, in VASP (179 atoms): 628 s on 16 vCPUs (AMD EPYC).", "HSE06 ground state, with core levels and field gradients, in VASP (179 atoms): 4,131 s on 16 vCPUs (AMD EPYC)."]}